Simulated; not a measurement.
{"defect": "In in place of Hf", "place": "2.1 Å into the amorphous HfO₂ from interface 2, amorphous In₃GaZn₂O₈ over amorphous HfO₂", "stack": "amorphous HfO₂ on amorphous In₃GaZn₂O₈", "series": ["In on the Hf site of amorphous HfO₂ in a stack of amorphous HfO₂ on amorphous In₃GaZn₂O₈, by its depth at interface 2, amorphous In₃GaZn₂O₈ over amorphous HfO₂"], "model": "The clean cell has 260 atoms and is 11.0 × 11.0 Å in the plane. It repeats 14 Å of amorphous In₃GaZn₂O₈ and 12 Å of amorphous HfO₂, with no vacuum. The periodic stack has 14 Å of amorphous In₃GaZn₂O₈ and 12 Å of amorphous HfO₂, with two abrupt interfaces and no hydrogen. Both glasses were melted and quenched together, with walls to keep their cations from mixing, on the learned potential NEP89, and then annealed on the learned potential PET-MAD, while a restraint kept the layers from polarising along the normal. This one was chosen from 8 that r²SCAN relaxed, by their energies, gaps, built-in fields and odd coordinations. It was quenched as InGaZnO₄, and In then replaced half of the Ga, evenly in depth and on the sites with more neighbours. r²SCAN aged it by keeping whichever of 812 local disturbances lowered it, and relaxed its atoms and its period at a fixed area. The glass rearranged on that replacement, with atoms moving by up to 2.3 Å, so a site may have other neighbours than in the InGaZnO₄ stack. The disorder of so small a cell leaves a built-in field of about 0.4 V/nm in the amorphous In₃GaZn₂O₈, in r²SCAN. It is one model of many possible local structures.", "method": "Plane-wave PAW DFT in our DFT code, with waves that fade out about a cutoff of 510 eV and end at 561, the one k-point (¼, ¼, ¼) and 0.01 eV of Gaussian smearing. The meta-GGA r²SCAN and the screened hybrid HSE06 each relaxed all the atoms, at a fixed lattice. The learned potential PET-MAD, which knows no charge, relaxed 44 starts near this site and proposed 12 forms. Rough neutral single points, and then the relaxed states' orbitals, suggested which charges could be stable with the Fermi level between about -0.2 and 3.9 eV on HSE06's scale below. No charge past ±4 was tried, nor past ±2 in a cell that differs from the clean one only by an O atom or an added H. r²SCAN relaxed the likeliest forms, and some that were built by rule, with the charge +1, 0 or −1. In each charge that it held, it also relaxed any new form among the lowest two that another learned potential found from those forms and 32 or more distortions. That search had two rounds, whose starts and forms are counted together, repeats included. The second had more and other distortions, and handed up to twice as many forms to r²SCAN. HSE06 relaxed the lowest of them and further starts, with the charge +1, 0 or −1. Each charge's lowest state was then solved again, in every functional, with a free spin and a search for lower electronic states. A charge counts only if it stays at the defect. Its periodic images are removed by this study's own solution of Komsa and Pasquarello's model, with a Gaussian charge and a fitted dipole between layers of calculated permittivity, lined up at the far atoms. As a check, HSE06 relaxed each state again in a cell of twice the area, without that search. A layer's band edges are calculated apart, in the same functional on a k-mesh, and lined up by the potential at its inner atoms. They are the bulk material's, and lack a thin layer's confinement, though a monolayer's are those of the lone sheet. A crystal's have r²SCAN's shift from spin–orbit coupling, which nothing else has, and a glass's lie in the tails of its bands. No energy has vibrations or temperature.", "known_errors": "Against 10 measured levels of dangling bonds at Si and SiC under SiO₂, HSE06 was 0.58 eV off on average (28% of the gap). That failed our check, as it did no better between like cases than predicting no change. On Si its +1/0 levels were on average 0.31 eV too low (28%), and its 0/−1 levels 0.13 eV too high (12%). On SiC those of a C adatom over a second-layer C, which may not be the measured centre, were 2.01 eV too high (62%). Against 46 measured levels of main-group defects in bulk crystals, placed in the middle of such stacks' channels, HSE06 gave a value for 43, and was 0.13 eV off on average (7% of the gap). That missed our marks, but beat predicting no change between like cases. Against 24 measured levels of transition metals placed likewise, HSE06 was 0.18 eV off on average (13% of the gap). That passed our check. Against 9 measured levels in insulators, which are less surely assigned, HSE06 gave a value for 7, and was 0.54 eV off on average (8% of the insulator's calculated gap), mostly too low. That missed our marks, but beat predicting no change between like cases. Against 36 measured valence offsets at insulators, HSE06 was 0.73 eV off on average (36% of their size), mostly too low. That missed our marks, but beat predicting no change between like cases. HSE06's isotropic hyperfine couplings were a median of 22% from 9 measured ones. That missed our marks, but beat predicting no change between like cases. A 4×4 k-mesh moved r²SCAN's formation energies of seven defects by up to 0.03 eV (about 1%) in a stack on Si that is 12 Å wide, and a Si vacancy's by 0.18 eV (about 5%) in one of 11 Å. The search for forms had one round unless the method says two, and it can miss a lower one, above all in a glass. After one round, a harder search put some charge over 0.1 eV lower in r²SCAN in 18 of 70 random defects, by 0.55 eV on average (19% of those formation energies) and up to 1.3. After two, a third round did so in 8 of 50 others, by 0.47 eV on average (23% of those formation energies) and up to 1.0. A state with fewer than two unpaired electrons had our DFT code's light search for lower electronic states, and its standard one lowered none of 180 such states. In 139 defects, VASP's r²SCAN levels on the same structures differed by 0.02 eV on average (0.8% of the first layer's HSE06 gap).", "notes": ["In HSE06's charge +1 the stack's own anions have bonded to each other (O67–O184), which takes two holes. A level that makes such a bond may be the stack's own, and the search reaches it beside only some defects.", "The defect may have further levels in its own layer's wider gap, since a charge whose orbital lies in the bands of amorphous In₃GaZn₂O₈ can't be kept on it here.", "A level within about 1 eV of an edge of amorphous HfO₂ may be that of a carrier which the glass traps by itself, beside the defect.", "In HSE06 the valence band of amorphous HfO₂ reaches into the gap of amorphous In₃GaZn₂O₈, to 0.06 eV, so a level or a Fermi level under that lies in that band."], "conventions": "Edges, levels and orbitals count from each functional's own valence edge of amorphous In₃GaZn₂O₈, where that layer comes nearest to the defect. A formation energy has the Fermi level there, and exchanges atoms with tetragonal In and hcp Hf. A solid element has its r²SCAN structure, a dense k-mesh, and no spin unless it's Cr, Mn, Fe, Co or Ni. A hybrid's energy for a metal is a doubtful zero, as the program often warned there of an unstable state, and its search lowered Co and Ni by 0.1 to 0.3 eV an atom. Atoms keep their numbers in the clean stack. The near atoms' places count from the defect's centre, with z across the layers. Each is at its periodic image nearest that, so a bond may cross the cell's edge. An IAO charge is an atom's charge in our DFT code's intrinsic atomic orbitals. A distortion includes any shift of whole layers against each other, which so small a cell can exaggerate.", "the_site_in_the_clean_stack_in_HSE06": {"atoms": [{"atom": "Hf145", "bonds_angstrom": ["O 2.048", "O 2.054", "O 2.093", "O 2.121", "O 2.169", "O 2.203", "O 2.580"], "iao_charge": 1.57}]}, "band_edges_eV": {"HSE06": {"amorphous In₃GaZn₂O₈": {"valence": 0.0, "conduction": 2.26}, "amorphous HfO₂": {"valence": 0.06, "conduction": 5.61}}, "HISS": {"amorphous In₃GaZn₂O₈": {"valence": 0.0, "conduction": 3.19}, "amorphous HfO₂": {"valence": 0.05, "conduction": 6.41}}, "TASK": {"amorphous In₃GaZn₂O₈": {"valence": 0.0, "conduction": 2.07}, "amorphous HfO₂": {"valence": -0.12, "conduction": 5.19}}, "r²SCAN": {"amorphous In₃GaZn₂O₈": {"valence": 0.0, "conduction": 1.18}, "amorphous HfO₂": {"valence": -0.05, "conduction": 4.4}}}, "lowest held charges as the Fermi level rises through the gap of amorphous In₃GaZn₂O₈": {"HSE06": ["+1", "−1"], "HISS": ["+1", "−1"], "TASK": ["+1", "−1"], "r²SCAN": ["+1", "−1"]}, "charge_transition_levels": [{"charges": "+1/0", "eV": {"HSE06": 1.7, "HISS": 2.27, "TASK": 0.53, "r²SCAN": 0.51}, "against amorphous In₃GaZn₂O₈": {"in the gap": ["HSE06", "HISS", "TASK", "r²SCAN"]}, "in_HSE06": {"both_charges_can_be_the_lowest": false, "mass_weighted_distortion_angstrom_root_u": 7.7, "note": "The two charges differ in their bonds, so the distortion and any relaxation energy include that rebonding, which may have a barrier.", "from the edges of amorphous In₃GaZn₂O₈, eV": {"over_valence": 1.7, "under_conduction": 0.56}, "from the edges of amorphous HfO₂, eV": {"over_valence": 1.64, "under_conduction": 3.91}, "eV in a cell of twice the area": 1.71}}, {"charges": "+1/−1", "eV": {"HSE06": 1.22, "HISS": 1.67, "TASK": 0.23, "r²SCAN": 0.3}, "against amorphous In₃GaZn₂O₈": {"in the gap": ["HSE06", "HISS", "TASK", "r²SCAN"]}, "in_HSE06": {"both_charges_can_be_the_lowest": true, "mass_weighted_distortion_angstrom_root_u": 12.9, "note": "The two charges differ in their bonds, so the distortion and any relaxation energy include that rebonding, which may have a barrier.", "from the edges of amorphous In₃GaZn₂O₈, eV": {"over_valence": 1.22, "under_conduction": 1.04}, "from the edges of amorphous HfO₂, eV": {"over_valence": 1.16, "under_conduction": 4.39}, "eV in a cell of twice the area": 1.25}}, {"charges": "0/−1", "eV": {"HSE06": 0.74, "HISS": 1.06, "TASK": -0.06, "r²SCAN": 0.08}, "against amorphous In₃GaZn₂O₈": {"in the gap": ["HSE06", "HISS", "r²SCAN"], "under the valence edge": ["TASK"]}, "in_HSE06": {"both_charges_can_be_the_lowest": false, "note": "The two charges differ in their bonds, so the distortion and any relaxation energy include that rebonding, which may have a barrier.", "from the edges of amorphous In₃GaZn₂O₈, eV": {"over_valence": 0.74, "under_conduction": 1.52}, "from the edges of amorphous HfO₂, eV": {"over_valence": 0.68, "under_conduction": 4.87}, "at the fixed atoms of charge 0": {"vertical_level_eV": 2.47, "relaxation_energy_eV": 1.73}, "eV in a cell of twice the area": 0.78}}], "U = E(q+1) + E(q−1) − 2E(q), in eV, by q": {"0": {"HSE06": -0.96, "HISS": -1.21, "TASK": -0.59, "r²SCAN": -0.44}}, "charge_states": [{"charge": "+1", "formation_energy_eV": {"HSE06": 6.45, "HISS": 6.31, "r²SCAN": 7.28}, "in_HSE06": {"net_spin_moment_mu_B": 0, "atoms": [{"atom": "In261", "bonds_angstrom": {"O225": 2.114, "O258": 2.118, "O184": 2.155, "O204": 2.167, "O224": 2.168, "O219": 2.194}, "iao_charge": 1.19}, {"atom": "Hf153", "bonds_angstrom": {"O202": 1.947, "O248": 2.0, "O135": 2.019, "O71": 2.049, "O127": 2.095}, "iao_charge": 1.55, "iao_charge_in_the_clean_stack": 1.54}, {"atom": "O184", "bonds_angstrom": {"O67": 1.456, "Hf141": 2.088, "In261": 2.155}, "bond_angles_degrees": [72.8, 105.5, 165.3], "iao_charge": -0.42, "iao_charge_in_the_clean_stack": -0.79}, {"atom": "Hf166", "bonds_angstrom": {"O92": 1.91, "O219": 2.054, "O126": 2.07, "O247": 2.078, "O202": 2.084}, "iao_charge": 1.55, "iao_charge_in_the_clean_stack": 1.55}], "new_bonds_angstrom": {"O67–O184": 1.46, "O184–In261": 2.15, "O204–In261": 2.17, "O219–In261": 2.19, "O224–In261": 2.17, "O225–In261": 2.11, "O258–In261": 2.12}, "broken_bonds_angstrom": {"Hf153–O184": 3.33, "Hf166–O184": 3.16}, "largest_move_of_a_host_atom_angstrom": {"within 5 Å": 1.05, "beyond": 0.32}, "included_correction_for_periodic_images_eV": 0.0, "near_atoms_angstrom": {"In261": [0.06, -0.1, 0.1], "O184": [-1.29, 1.46, -0.53], "O224": [1.12, 1.77, 0.34], "O219": [-1.0, -1.46, -1.27], "O258": [1.78, -0.99, -0.76], "O204": [-1.69, -0.76, 1.19], "O225": [0.92, -1.17, 1.7], "O67": [-1.44, 2.33, 0.63], "O107": [0.71, 1.2, 2.98], "Hf162": [-2.25, -2.41, 0.16], "Hf150": [2.44, -2.35, 0.72], "Hf152": [0.33, 2.98, 1.79], "Zn53": [-3.06, 0.45, 1.71], "Ga7": [2.07, -0.12, 2.88], "Hf166": [-2.39, -0.68, -2.57], "O202": [-0.9, 0.52, -3.42], "Hf158": [1.6, -2.02, -2.48], "Hf141": [-2.95, 2.68, -0.88], "O71": [1.29, 2.83, -2.7], "O126": [-3.39, 1.1, -2.22], "O247": [-3.61, -1.79, -1.32], "Hf153": [-0.49, 2.41, -3.62], "O135": [-1.74, 3.47, -2.44], "O92": [-2.88, -1.63, -4.15], "O127": [0.86, 1.78, -5.09], "O248": [-1.56, 3.11, -5.16]}}, "change of HSE06's formation energy in a cell of twice the area, eV": -0.02, "higher_forms_without_the_electronic_search": {"HSE06": [{"eV_higher": 0.09, "net_spin_moment_mu_B": 0, "new_bonds_angstrom": {"In27–O240": 2.19, "Zn53–O125": 2.15, "O67–O204": 1.44, "Hf151–O207": 2.74, "Hf152–O204": 2.25, "O184–In261": 2.14, "O204–In261": 2.29, "O219–In261": 2.17, "O224–In261": 2.1, "O225–In261": 2.16, "O258–In261": 2.12}, "broken_bonds_angstrom": {"In27–O207": 3.48, "O125–Hf155": 4.05, "Hf155–O238": 3.54, "Hf162–O204": 4.21}}], "r²SCAN": [{"eV_higher": 0.1, "net_spin_moment_mu_B": 0, "new_bonds_angstrom": {"In27–O240": 2.2, "Zn53–O125": 2.13, "O67–O204": 1.47, "Hf151–O207": 2.64, "Hf152–O204": 2.25, "O184–In261": 2.14, "O204–In261": 2.29, "O219–In261": 2.17, "O224–In261": 2.1, "O225–In261": 2.16, "O258–In261": 2.14}, "broken_bonds_angstrom": {"In27–O207": 3.54, "O125–Hf155": 4.06, "Hf155–O238": 3.6, "Hf162–O204": 4.22}}, {"eV_higher": 0.37, "net_spin_moment_mu_B": 0, "new_bonds_angstrom": {"In39–O204": 2.45, "Zn53–O184": 2.12, "O67–O184": 1.47, "O120–Hf153": 2.23, "Hf152–O184": 2.26, "O184–In261": 2.24, "O204–In261": 2.24, "O219–In261": 2.14, "O224–In261": 2.12, "O225–In261": 2.09, "O258–In261": 2.16}, "broken_bonds_angstrom": {"O120–Hf177": 3.2, "Hf141–O184": 2.87, "Hf153–O184": 4.95, "Hf166–O184": 4.36}}, {"eV_higher": 0.53, "net_spin_moment_mu_B": 0, "new_bonds_angstrom": {"Zn49–O99": 2.1, "Zn53–O67": 2.07, "O61–O225": 1.49, "O184–In261": 2.1, "O204–In261": 2.18, "O219–In261": 2.21, "O224–In261": 2.11, "O258–In261": 2.13}, "broken_bonds_angstrom": {"Ga7–O225": 3.13, "Ga10–O107": 2.81, "In32–O233": 2.88, "In39–O61": 2.68, "Zn53–O99": 2.63}}, {"eV_higher": 1.03, "net_spin_moment_mu_B": 0, "new_bonds_angstrom": {"O184–In261": 2.1, "O204–O219": 1.53, "O204–In261": 2.15, "O224–In261": 2.06, "O225–In261": 2.15, "O258–In261": 2.1}, "broken_bonds_angstrom": {"Zn53–O204": 2.79, "Hf158–O219": 3.1, "Hf166–O184": 3.05}}]}}, {"charge": "0", "formation_energy_eV": {"HSE06": 8.15, "HISS": 8.58, "r²SCAN": 7.79}, "in_HSE06": {"net_spin_moment_mu_B": 1, "atoms": [{"atom": "In261", "bonds_angstrom": {"O204": 2.117, "O258": 2.139, "O224": 2.155, "O184": 2.157, "O225": 2.178, "O219": 2.291}, "iao_charge": 1.18}, {"atom": "O184", "bonds_angstrom": {"Hf141": 2.138, "In261": 2.157, "Hf153": 2.356, "Hf166": 2.822}, "bond_angles_degrees": [89.2, 90.8, 96.4, 99.0, 125.9, 134.8], "iao_charge": -0.62, "iao_charge_in_the_clean_stack": -0.79}, {"atom": "O67", "bonds_angstrom": {"Hf141": 2.068, "Hf152": 2.09}, "bond_angles_degrees": [149.0], "iao_charge": -0.67, "iao_charge_in_the_clean_stack": -0.84}], "new_bonds_angstrom": {"O184–In261": 2.16, "O204–In261": 2.12, "O219–In261": 2.29, "O224–In261": 2.16, "O225–In261": 2.18, "O258–In261": 2.14}, "largest_move_of_a_host_atom_angstrom": {"within 5 Å": 0.29, "beyond": 0.17}, "hirshfeld_spins": {"O184": 0.49, "O67": 0.41}, "hyperfine_couplings_MHz": [{"atom": "O184", "isotope": "O-17", "isotropic": -48.0, "principal_values": [-220.7, 37.8, 38.9]}, {"atom": "O67", "isotope": "O-17", "isotropic": -50.9, "principal_values": [-191.6, 18.5, 20.4]}, {"atom": "In261", "isotope": "In-115", "isotropic": -72.9, "principal_values": [-75.8, -72.1, -70.6]}, {"atom": "O202", "isotope": "O-17", "isotropic": -12.8, "principal_values": [-32.5, -3.1, -2.9]}], "localised_orbitals": [{"eV": 2.19, "spin": "down", "filling": 0.0, "share_on_the_near_atoms": 0.9, "largest_shares": {"O184": 0.44, "O67": 0.36}}], "included_correction_for_periodic_images_eV": 0.0, "near_atoms_angstrom": {"In261": [0.0, 0.0, 0.0], "O204": [-1.76, -0.67, 0.97], "O258": [1.74, -0.97, -0.77], "O224": [1.16, 1.78, 0.37], "O184": [-0.99, 1.39, -1.32], "O225": [0.86, -1.1, 1.67], "O219": [-0.96, -1.58, -1.35], "O67": [-1.41, 2.31, 0.73], "Hf162": [-2.24, -2.43, 0.11], "O107": [0.71, 1.23, 3.02], "Hf150": [2.41, -2.29, 0.69], "Hf152": [0.27, 2.97, 1.78], "Ga7": [2.04, -0.1, 2.86], "Zn53": [-3.05, 0.49, 1.71], "Hf158": [1.54, -2.03, -2.48], "Hf166": [-2.36, -0.73, -2.58], "O202": [-0.99, 0.4, -3.62], "Hf141": [-2.72, 2.55, -0.85], "Hf153": [-0.51, 2.29, -3.44]}}, "change of HSE06's formation energy in a cell of twice the area, eV": -0.01}, {"charge": "−1", "formation_energy_eV": {"HSE06": 8.89, "HISS": 9.64, "r²SCAN": 7.87}, "in_HSE06": {"net_spin_moment_mu_B": 0, "atoms": [{"atom": "In261", "bonds_angstrom": {"O184": 2.129, "O204": 2.138, "O258": 2.143, "O224": 2.146, "O225": 2.196, "O219": 2.312}, "iao_charge": 1.17}], "new_bonds_angstrom": {"Zn49–O99": 2.17, "O184–In261": 2.13, "O204–In261": 2.14, "O219–In261": 2.31, "O224–In261": 2.15, "O225–In261": 2.2, "O258–In261": 2.14}, "largest_move_of_a_host_atom_angstrom": {"within 5 Å": 0.29, "beyond": 0.47}, "included_correction_for_periodic_images_eV": 0.07, "near_atoms_angstrom": {"In261": [0.0, 0.04, -0.06], "O204": [-1.81, -0.65, 0.87], "O225": [0.83, -1.07, 1.65], "O258": [1.75, -0.95, -0.77], "O224": [1.1, 1.83, 0.35], "O184": [-1.01, 1.25, -1.49], "O219": [-0.9, -1.63, -1.38], "O67": [-1.51, 2.28, 0.96], "Hf162": [-2.22, -2.44, 0.07], "O107": [0.68, 1.24, 3.04], "Zn53": [-2.84, 0.72, 1.66], "Hf150": [2.41, -2.26, 0.69], "Hf152": [0.19, 2.96, 1.8], "Ga7": [2.01, -0.08, 2.85], "Hf166": [-2.3, -0.64, -2.54], "Hf158": [1.52, -2.03, -2.47], "O202": [-1.08, 0.35, -3.84]}}, "change of HSE06's formation energy in a cell of twice the area, eV": 0.04}], "to_add_to_HSE06's_formation_energies_eV": {"with Hf from amorphous HfO₂ that is in equilibrium with the element O": -10.39}, "agreement_of_the_functionals": {"formation_energies_of_one_sign": "3 of 3"}, "run_times": ["r²SCAN relaxation in our DFT code, 19 runs (260 atoms): 135 to 2,846 s each on 16 vCPUs (AMD EPYC, AMD EPYC 9755, Intel Xeon, Intel Xeon 6975P-C).", "search of the defect's forms with the learned potential PET-MAD, 2 runs (260 atoms): 159 to 176 s each on 16 vCPUs (Intel Xeon).", "r²SCAN single point with a search for lower states in our DFT code, 4 runs (260 atoms): 209 to 338 s each on 32 vCPUs (AMD EPYC, AMD EPYC 9755, Intel Xeon).", "r²SCAN rough single points on the proposed forms in our DFT code, 3 runs (260 atoms): 145 to 978 s each on 16 vCPUs (AMD EPYC 9755, Intel Xeon).", "relaxations with a learned potential, and not DFT, 5 runs (260 atoms): 8 to 17 s each on one shared H100.", "HSE06 relaxation in our DFT code (260 atoms): 35 s on one H200.", "HSE06 single point with a search for lower states in our DFT code (260 atoms): 1,199 s on 32 vCPUs (AMD EPYC).", "HSE06 relaxation in our DFT code, 4 runs (260 atoms): 375 to 2,059 s each on 32 vCPUs (AMD EPYC, Intel Xeon).", "HSE06 relaxation in our DFT code, 5 runs (260 to 520 atoms): 41 to 173 s each on one H100.", "HSE06 single point with a search for lower states in our DFT code, 4 runs (260 atoms): 64 to 73 s each on one H100.", "HISS single point with a search for lower states in our DFT code, 3 runs (260 atoms): 85 to 105 s each on one H100.", "HISS single point with a search for lower states in our DFT code (260 atoms): 1,479 s on 32 vCPUs (AMD EPYC).", "TASK single point with a search for lower states in our DFT code, 3 runs (260 atoms): 19 to 23 s each on one H100.", "TASK single point with a search for lower states in our DFT code (260 atoms): 177 s on 32 vCPUs (AMD EPYC).", "r²SCAN relaxation in our DFT code (260 atoms): 18 s on one H100."]}